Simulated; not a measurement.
{"formula": "Ag3SeF", "space_group": "P2_1/c", "property": "electric field gradients and quadrupole couplings", "method": {"name": "r²SCAN", "program": "dft", "known_error": "In our tests on 74 crystals, 83 quadrupole couplings of various elements lay typically 10% from the measured ones, and within 25% four times in five, though small ones can be far off."}, "notes": ["The gradients are for atoms at rest. Vzz is the tensor's principal value of largest size. A site's number counts its element's sites in the structure's order.", "The remaining notes are on the crystal's structure and ground state.", "r²SCAN puts Cu's and Ag's filled d levels too high, so such a compound's gap is typically 0.6 to 1.1 eV too narrow, and can close."], "caution": "Some of these results are doubtful; see the notes after them.", "structure": {"cell": {"a": 6.866, "b": 5.444, "c": 11.288, "beta": 114.41}, "sites": [["Ag", "4e", 0.0663, 0.0573, 0.2485], ["Ag", "4e", 0.1416, 0.2074, 0.9926], ["Ag", "4e", 0.3929, 0.0148, 0.8593], ["Se", "4e", 0.215, 0.7041, 0.96], ["F", "4e", 0.3778, 0.1918, 0.2144]], "relaxed_in": "r²SCAN", "starting_structure": "a calculated one from the Open Quantum Materials Database"}, "values": {"sites": {"Ag1": {"Vzz_1e21_V_per_m2": 8.02, "asymmetry": 0.9, "Vzz_axis": "at 86° to its shortest bond (to F)"}, "Ag2": {"Vzz_1e21_V_per_m2": -2.21, "asymmetry": 0.43, "Vzz_axis": "at 79° to its shortest bond (to F)"}, "Ag3": {"Vzz_1e21_V_per_m2": -7.2, "asymmetry": 0.61, "Vzz_axis": "at 24° to its shortest bond (to F)"}, "Se": {"Vzz_1e21_V_per_m2": 13.9, "asymmetry": 0.86}, "F": {"Vzz_1e21_V_per_m2": 6.16, "asymmetry": 0.6}}}, "ground_state": {"method": "r²SCAN", "program": "dft", "energy_above_hull_meV_per_atom": 0, "magnetic_order": "none"}, "notes_on_the_results": {"notes": ["By Löwdin's projections, Ag1's d orbitals hold 9.86 electrons, and dxy + dx²−y² − (dxz + dyz)/2 − dz² is 0.00, with z along the axis of Vzz; Ag2's d orbitals hold 9.90 electrons, and dxy + dx²−y² − (dxz + dyz)/2 − dz² is 0.00, with z along the axis of Vzz; Ag3's d orbitals hold 9.86 electrons, and dxy + dx²−y² − (dxz + dyz)/2 − dz² is +0.06, with z along the axis of Vzz. These counts move charge from anions to cations, so they compare only between sites with like neighbours, and to about 0.03 electron. A positive imbalance makes Vzz more positive, but uneven p orbitals, which aren't counted, often outweigh it.", "Where the asymmetry is near 1, Vzz's sign and axis say little."]}, "run_times": {"this_property": ["r²SCAN single point with electric field gradients (20 atoms, 120 k-points): 16 s on 16 vCPUs (AMD EPYC).", "r²SCAN single point (20 atoms, 120 k-points): 25 s on 16 vCPUs (AMD EPYC).", "Together these used 11 vCPU-minutes."]}}